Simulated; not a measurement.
{"formula": "Lu2GeO5", "space_group": "Pnma", "property": "lattice thermal conductivity", "of": {"temperature_K": 300}, "method": {"name": "the phonons' Boltzmann equation with three-phonon, four-phonon and isotope scattering, and wave-like tunnelling between branches, on forces from r²SCAN", "program": "The DFT code, phono3py 4.13 and FourPhonon 1.3, with our own scripts for the force constants", "known_error": "In our test of r²SCAN near 300 K on 44 crystals that are bonded in three dimensions, it lay typically 13% above single crystals' measured values and 50% above polycrystals', and one in ten was off by a factor of 2."}, "notes": ["The crystal is taken as perfectly ordered, and any mixing of its elements on one kind of site, as in a solid solution, would usually lower the conductivity, and greatly if their masses differ widely.", "The conductivity is a mean over directions, for the perfect lattice as it is at 0 K, whether or not that survives to this temperature.", "The force constants were fitted to the forces in 46 randomly displaced supercells, with Born charges found by perturbation theory with r²SCAN.", "The strongest bonds set the cubic forces' share, which says little of a loosely held atom.", "The carriers' medians are weighted by the heat that each mode carries, and that of the free path needn't be the product of the other two. These medians follow whichever modes still carry the heat, so more scattering can raise them.", "Branches are counted from the lowest at each wavevector.", "The phonons' mesh has 165 wavevectors, and a listed mode's share of the heat is that of all its equivalent wavevectors together. The modes nearest Γ also stand for the longer waves that the mesh misses, so their shares, and those of the lowest frequencies, depend on the mesh.", "Tunnelling between branches is in the conductivity, and is left out of the shares of the heat and of the medians.", "An element's sites are numbered in the order in which the structure lists them.", "Wavevectors q are in the reciprocal axes of the conventional cell.", "The remaining notes are on the crystal's structure and ground state.", "The gap in r²SCAN is typically 20 to 30% too narrow, by our tests."], "caution": "The crystal's structure or ground state is in some doubt; see the notes after the results.", "values": {"conductivity_W_per_m_K": 9.0, "conductivity_by_axis_W_per_m_K": {"a": 7.3, "b": 12, "c": 7.5}, "isotopically_pure_conductivity_W_per_m_K": 9.0, "conductivity_in_100_nm_grains_W_per_m_K": 4.6, "conductivity_by_axis_within_one_100_nm_grain_W_per_m_K": {"a": 3.5, "b": 6.7, "c": 3.6}, "frequency_below_which_heat_is_carried_in_100_nm_grains_cm-1": {"50%": 75, "90%": 211}, "percent_of_heat_by_the_lowest_three_branches_in_100_nm_grains": 48, "lattice_thermal_diffusivity_mm2_per_s": 3.5, "isochoric_heat_capacity_MJ_per_m3_K": 2.55, "heat_carriers": {"median_free_path_nm": 96, "median_speed_km_per_s": 2.9, "median_lifetime_ps": 30, "percent_of_heat_capacity_that_carries_half_the_heat": 0.48}, "frequency_below_which_heat_is_carried_cm-1": {"50%": 48, "90%": 123}, "percent_of_heat_by_frequency_cm-1": {"0 to 50": 51, "50 to 75": 20, "75 to 100": 15, "100 to 125": 4, "125 to 150": 2, "150 to 175": 1, "175 to 200": 1, "200 to 225": 1, "over 225": 5}, "percent_of_heat_by_branch": {"1": 21, "2": 33, "3": 15, "4": 6, "5": 6, "6": 3, "7 to 96": 18}, "modes_that_carry_the_most_heat": [{"branch": 2, "at": "q = (0, 1/11, 0)", "equivalent_wavevectors": 2, "frequency_cm-1": 31, "speed_km_per_s": 3.5, "lifetime_ps": 200, "percent_of_heat": 6.7}, {"branch": 2, "at": "q = (0, 0, 1/3)", "equivalent_wavevectors": 2, "frequency_cm-1": 37, "speed_km_per_s": 3.3, "lifetime_ps": 140, "percent_of_heat": 5.7}, {"branch": 3, "at": "q = (1/5, 0, 0)", "equivalent_wavevectors": 2, "frequency_cm-1": 36, "speed_km_per_s": 5.2, "lifetime_ps": 110, "percent_of_heat": 5.6}, {"branch": 2, "at": "q = (1/5, 1/11, 0)", "equivalent_wavevectors": 4, "frequency_cm-1": 36, "speed_km_per_s": 3.3, "lifetime_ps": 83, "percent_of_heat": 3.9}, {"branch": 2, "at": "q = (1/5, 0, 1/3)", "equivalent_wavevectors": 4, "frequency_cm-1": 42, "speed_km_per_s": 3.2, "lifetime_ps": 63, "percent_of_heat": 3.4}, {"branch": 3, "at": "q = (0, 1/11, 0)", "equivalent_wavevectors": 2, "frequency_cm-1": 47, "speed_km_per_s": 5.4, "lifetime_ps": 37, "percent_of_heat": 2.9}, {"branch": 1, "at": "q = (1/5, 1/11, 0)", "equivalent_wavevectors": 4, "frequency_cm-1": 33, "speed_km_per_s": 2.9, "lifetime_ps": 75, "percent_of_heat": 2.7}, {"branch": 5, "at": "q = (0, 1/11, 1/3)", "equivalent_wavevectors": 4, "frequency_cm-1": 77, "speed_km_per_s": 4.9, "lifetime_ps": 20, "percent_of_heat": 2.5}], "heat_capacity_weighted_anharmonic_linewidth_percent_of_frequency": 2.1, "cubic_forces_at_classical_thermal_displacements_percent_of_harmonic": 14, "four_phonon_percent_of_heat_carrying_phonons_scattering": 3, "tunnelling_percent_of_conductivity": 5}, "structure": {"cell": {"a": 10.075, "b": 3.62, "c": 10.929}, "sites": [["Lu", "4c", 0.1124, 0.25, 0.2208], ["Lu", "4c", 0.136, 0.25, 0.5545], ["Ge", "4c", 0.173, 0.25, 0.8793], ["O", "4c", 0.004, 0.25, 0.8471], ["O", "4c", 0.2242, 0.25, 0.038], ["O", "4c", 0.2544, 0.25, 0.7298], ["O", "4c", 0.2691, 0.25, 0.3815], ["O", "4c", 0.493, 0.25, 0.1061]], "relaxed_in": "r²SCAN", "starting_structure": "a calculated one from the Materials Project"}, "ground_state": {"method": "r²SCAN", "program": "dft", "energy_above_hull_meV_per_atom": 18, "magnetic_order": "none"}, "notes_on_the_results": {"notes": ["The conductivity would be 3% higher without four-phonon scattering, and unchanged in the relaxation-time approximation.", "Our own correction for the longest sound waves, which phono3py's mesh samples poorly, gives 20% of the conductivity.", "The grains' walls are taken to scatter every phonon. The conductivity in grains includes 0.47 W/(m K) of tunnelling, which was calculated again with the walls' scattering added to the modes' widths. The values by axis within one grain include tunnelling.", "Tunnelling isn't calculated again for the mean values without four-phonon scattering and with one isotope of each element, but is held at 0.47 W/(m K).", "By the fitted force constants, the lowest optical mode at Γ is 72 cm⁻¹, with 62% of its kinetic energy on Lu (62% on Lu1), 25% on Ge and 13% on O; and the lowest mode of the waves that double the cell, at q = (0, 0, 1/2), is 44 cm⁻¹, moving the atoms mostly along a, with 71% of its kinetic energy on Lu (37% on Lu1 and 34% on Lu2), 15% on O and 14% on Ge. A mode can be low because its atoms are heavy, so these shares needn't show which atom is held most loosely.", "A separate calculation of its harmonic spectrum, by frozen waves, found no imaginary mode at its own wavevectors.", "The remaining notes are on the crystal's structure and ground state.", "Another structure of this formula, one from the Materials Project in space group P2_1/c, lies 5 meV per atom below the crystal."]}, "run_times": {"this_property": ["Drawing of randomly displaced supercells: 2 s on 4 vCPUs (AMD EPYC).", "r²SCAN single point, 50 runs: from 14 s (160 atoms, 1 k-point) to 76 s (160 atoms, 2×2×2 k-mesh) on 16 vCPUs (AMD EPYC), summing to 26 min.", "r²SCAN DFPT permittivity and Born charges with their ground state (32 atoms, 32 k-points, further k-points of its own for the field's response): 32 s on 16 vCPUs (AMD EPYC).", "phono3py and FourPhonon, phonon Boltzmann transport with three-phonon scattering and randomly sampled four-phonon processes, after a fit of force constants to given forces (32 atoms, 165 three-phonon q-points): 6.4 min on 16 vCPUs (AMD EPYC).", "Together these used 8.8 vCPU-hours."]}}